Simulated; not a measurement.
{"formula": "Cu2TiTe3", "space_group": "C2/m", "property": "optical response and colour of a metal", "method": {"name": "r²SCAN", "program": "dft", "known_error": "In our tests on 21 metals, its reflectance near 633 nm missed the measured one by 4 percentage points in the median, but by 19 to 28 in copper, TiN and AuAl₂, and in an earlier test by 38 in VN."}, "notes": ["The spectrum is that of independent particles, without local fields or spin–orbit coupling. The free electrons' damping isn't calculated, but taken as 0.1 eV. The transitions between bands are smeared by 0.1 eV, and their lifetimes, which would smooth peaks and dips, are left out.", "A reflectance is a flat surface's at normal incidence, and the colour is that of its mirror reflection in daylight. They and ε are means over polarisations. The film is free-standing and has that mean ε, and the sunlight is AM1.5G. The sphere is far smaller than the wavelength, and a value for a range is a mean over photon energy.", "r²SCAN puts the filled d bands of Cu too high, so any transitions from them begin too low, in a true metal by some tenths of an eV.", "The remaining notes are on the crystal's structure and ground state.", "r²SCAN puts Cu's and Ag's filled d levels too high, so such a compound's gap is typically 0.6 to 1.1 eV too narrow, and can close."], "caution": "Some of these results are doubtful; see the notes after them.", "structure": {"cell": {"a": 19.987, "b": 4.003, "c": 7.179, "beta": 97.69}, "sites": [["Cu", "4i", 0.0456, 0, 0.1521], ["Cu", "4i", 0.2852, 0, 0.575], ["Ti", "4i", 0.3537, 0, 0.9393], ["Te", "4i", 0.0859, 0, 0.8317], ["Te", "4i", 0.2481, 0, 0.2117], ["Te", "4i", 0.4158, 0, 0.6369]], "relaxed_in": "r²SCAN", "starting_structure": "a measured one from the Crystallography Open Database"}, "values": {"unscreened_plasma_energy_of_free_electrons_eV": null, "polarisation_of_plasmon_and_onset": "none, as they are those of the mean ε", "lowest_plasmon_eV": null, "interband_onset_eV": null, "reflectance_percent": {"450 nm": 41, "550 nm": 41, "633 nm": 43, "650 nm": 43}, "permittivity_at_633_nm": {"ε1": 9.5, "ε2": 14}, "interband_ε2": {"0.5 eV": 9.1, "0.75 eV": 9.7, "1 eV": 10, "1.25 eV": 12, "1.5 eV": 14, "2 eV": 14, "3 eV": 9.7, "5 eV": 8.1}, "colour_CIELAB": {"L*": 71, "a*": 0, "b*": 1, "C*": 1}, "sunlight_absorbed_by_an_opaque_piece_percent": 58, "daylight_through_a_10_nm_film_percent": 31, "width_of_hyperbolic_range_eV": 0.0, "absorption_of_a_small_sphere_in_water_um2_per_um3": {"400 to 700 nm": 14, "700 to 1350 nm": 3.8}, "mean_interband_ε2_from_800_to_2500_nm": 11}, "ground_state": {"method": "r²SCAN", "program": "dft", "energy_above_hull_meV_per_atom": 0, "magnetic_order": "none"}, "notes_on_the_results": {"notes": ["In this method it is a semimetal, whose few free carriers depend on how the Fermi level is smeared. Their plasma energy comes out under 0.1 eV, which is too rough to count as a value, and the plasmon gets none either.", "Up to 8 eV, the mean ε₂ of the transitions between bands has local peaks of 14 at 1.9 eV and 8.7 at 5.4 eV. It is already over 1 at 0.3 eV, the lowest energy that is looked at, so no onset is given.", "Between 0.5 and 5 eV, a small sphere of it in water absorbs with its most prominent peak at 3.56 eV, where its cross-section for each volume is 35 μm² per μm³ and ε is 0.65 + 5.7i for the polarisation that absorbs most. The sphere's plasmon needs ε₁ near −3.5 and a small ε₂.", "From 6.00 eV to 6.94 eV, ε₁ is negative for one polarisation and positive for another, and that is the widest of several such stretches. But to count as hyperbolic it has to be larger in size than ε₂ in both, and no such range is 0.05 eV wide. Within that stretch it comes nearest at 6.52 eV, where ε is −0.76 + 7.1i nearly perpendicular to the ab plane and 0.73 + 6.8i at 5° from a.", "The remaining notes are on the crystal's structure and ground state.", "Spin–orbit coupling takes the ground state's density of states at the Fermi level from 0.03 to 0.06 per eV per atom."]}, "run_times": {"this_property": ["r²SCAN single point with independent-particle optics (12 atoms, 225 k-points, 90 empty bands): 42 min on 4 vCPUs (Intel Xeon 6975P-C)."]}}